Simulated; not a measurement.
{"formula": "Cd2Sn2AsP3", "space_group": "C2", "property": "spontaneous polarisation and its reversal", "method": {"name": "r²SCAN+rVV10, with a search for a non-polar structure from which the Berry phase could be followed, at 0 K", "program": "The DFT code, with our own scripts for that search", "known_error": "The error of these figures isn't known, since our tests against measurement counted no such run."}, "notes": ["Of six far references that were found, DFT was given only the one that a learned potential, PET-OMat, chose after relaxing each itself. No value here is the potential's.", "The search can miss a real ferroelectric, as in our tests it did NaNO₂, which reverses by turning its groups.", "The values leave out spin–orbit coupling."], "caution": "Some of these results are doubtful; see the notes after them.", "structure": {"cell": {"a": 13.079, "b": 5.939, "c": 5.977, "beta": 116.97}, "sites": [["Cd", "4c", 0.1297, 0, 0.8697], ["Sn", "4c", 0.1256, 0.511, 0.3785], ["As", "2a", 0, 0.2561, 0], ["P", "2b", 0, 0.751, 0.5], ["P", "4c", 0.2505, 0.2596, 0.7409]], "relaxed_in": "r²SCAN+rVV10", "starting_structure": "a calculated one from the Open Quantum Materials Database"}, "values": {"spontaneous_polarisation_μC_per_cm2": null, "switching_barrier_upper_bound_meV_per_atom": null, "polar_well_depth_upper_bound_meV_per_atom": null, "ideal_switching_field_upper_bound_MV_per_cm": null}, "ground_state": {"method": "r²SCAN+rVV10", "program": "dft", "energy_above_hull_meV_per_atom": 2, "magnetic_order": "none"}, "notes_on_the_results": {"notes": ["This run failed a check, so its figures are only in these notes, as calculated, and aren't given as values. The non-polar structure that was found is so distant that, without a firm path to it, it says little of the polar well.", "No polarisation or barrier is given. The reference is a non-polar structure halfway to the reversed crystal, but it has no gap, or one under 0.15 eV, in r²SCAN+rVV10 (whose gaps are usually too narrow). Each atom is taken straight to a nearby place of its kind in the reversed copy, so routes on which a group turns far, and most on which layers slide, aren't tried.", "Relaxed with its symmetry held, the reference has space group Immm, and came out 446 meV per atom above the crystal.", "With its own axes and origin, it has a = 4.689 Å, b = 5.42 Å and c = 13.312 Å, with Cd at 4i (0, 0, 0.3901), Sn at 4i (0, 0, 0.1381), As at 2b (0, 0.5, 0.5), P at 2d (0.5, 0, 0.5) and P at 4j (0.5, 0, 0.2993).", "The reference lies so high that it says little of how firmly the crystal is polar, and no depth is given for the polar well.", "The search found only far references, which take a large shear, or a shift of over 1.2 Å for some atom or 0.56 Å as a root mean square. A real crystal may well not switch by so long a route.", "The remaining notes are on the crystal's structure and ground state.", "At its size, the gap in r²SCAN+rVV10 is typically 20 to 40% too narrow, by our tests, and can be under half the real one."]}, "run_times": {"this_property": ["The learned potential PET-OMat, screening of polarisation-switching paths (8 atoms, 6 paths): 19 s on 4 vCPUs (Intel Xeon).", "r²SCAN+rVV10 relaxation, 3 runs (8 atoms): from 11 s (240 k-points, 7 steps) to 24 s (120 k-points, 10 steps) on 16 vCPUs, summing to 54 s.", "Together these used 16 vCPU-minutes."]}}